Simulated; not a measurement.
{"formula": "CuMn3O8", "space_group": "R-3m", "property": "Bader charges", "method": {"name": "r²SCAN+U+rVV10 (U = 3 eV on Cu and 1.7 eV on Mn), with Bader's analysis of the density", "program": "our DFT code", "known_error": "In our tests on over 100 crystals, our DFT code's and VASP's mean charges of an element differed by 0.01 e in the median, and by about 0.3 e at most, in perchlorates, where our DFT code's match a calculation with all the electrons."}, "notes": ["Sites are numbered by element in the order of the structure's list, and are given only where an element's atoms differ by 0.05 e or more.", "A Bader charge is not an oxidation state: in a salt it's usually smaller, and in an alloy it also counts how the atoms share the space.", "Our own script averages the atoms' charges, and gives any maximum of the density on a bond between two like atoms of a non-metal or metalloid to those atoms.", "Electrons between the atoms, as in an electride, count as an atom's unless the density has a maximum there.", "The remaining notes are on the crystal's structure and ground state.", "r²SCAN+U+rVV10 can choose the wrong magnetic order, or give one to a crystal that really has none."], "caution": "The crystal's structure or ground state is in some doubt; see the notes after the results.", "values": {"mean_charges_e": {"Cu": 1.44, "Mn": 2.0, "O": -0.93}, "charges_of_unlike_sites_e": {"O1": -0.99, "O2": -0.91}, "mean_basin_volumes_Å3": {"Cu": 7.3, "Mn": 6.7, "O": 12.1}}, "structure": {"cell": {"a": 5.73, "c": 13.105}, "sites": [["Cu", "3a", 0, 0, 0], ["Mn", "9e", 0.5, 0, 0], ["O", "6c", 0, 0, 0.2608], ["O", "18h", 0.1642, 0.8358, 0.5941]], "relaxed_in": "r²SCAN+U+rVV10 (U = 3 eV on Cu and 1.7 eV on Mn)", "starting_structure": "a calculated one from the Alexandria database"}, "ground_state": {"method": "r²SCAN+U+rVV10", "program": "our DFT code", "energy_above_hull_meV_per_atom": 187, "magnetic_order": "ferrimagnetic", "kind_of_order_is_decided_in_this_method": false}, "notes_on_the_results": {"notes": ["The remaining notes are on the crystal's structure and ground state.", "The magnetic order is undecided, since the lowest states are too close to rank with confidence.", "The Cu ions lie on a symmetry axis and, by a rough count from the net moment, may have their d level partly filled, and no run started from a Jahn–Teller distortion that alternates from ion to ion. So r²SCAN+U+rVV10 could have missed a gap that needs such a distortion, or an order of the orbitals or charges.", "The crystal comes out as a metal with its U, which suits insulators: a U favours moments, and an order of charges or orbitals that would open a gap can be missed."]}, "run_times": {"this_property": ["Our DFT code, r²SCAN+U+rVV10 single point with Bader charges (12 atoms, 784 k-points, spin-polarised): 32 s on 16 vCPUs (AMD EPYC)."]}}